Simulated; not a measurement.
{"material": "amorphous Al₅₂Hf₂₄Zr₁₆Ti₈ oxide", "family": "amorphous high-κ oxides", "design": {"base": "Al", "second": "Hf", "second_percent": 24, "third": "Ti", "third_percent": 8, "fourth": "Zr", "fourth_percent": 16, "nitrogen": 0}, "nominal_atomic_percent": {"Al": 18.98, "Hf": 8.76, "O": 63.5, "Ti": 2.92, "Zr": 5.84}, "method": "One cell of this glass, which learned potentials quenched from the melt and DFT then relaxed. One cell's values scatter about the glass's. Springs kept the hot anions from pairing. So fast a quench leaves more disorder than a real glass has, and the composition may really crystallise or unmix. VASP then calculated the cells in r²SCAN+rVV10 at one k-point, without spin. A learned potential proposes how the ions follow a strain or a field, and directions in which it slides are pinned. That can leave one cell's modulus a fifth too high. The moduli are Voigt's averages, an upper bound. Neighbours are counted within 1.32 times the cation's usual distance to its three nearest anions, and their means are over the cations. The mean bond length averages each kind of bond's median. The formation energy is from the elements' crystals and molecules, with no correction. The electrons' responses are plain r²SCAN's. The spectrum is of independent electrons on a finer mesh, with the empty bands raised by HSE06's shift. Tauc's line is fitted where α is 30,000 to 200,000 per cm, and no gap is given where it ends well below the cells' lowest transitions. The index is at 633 nm, from ε∞ in a finite field, with that spectrum's dispersion.", "check_against_measurements": {"summary": "Against measurements on dense films and bulk glasses of oxides and oxynitrides, this method's mean error, and its root-mean-square error in a change, were: density 1% low and 5% (45 cases); Young's modulus 18% low and 21% (29 cases); index 1% high and 3% (34 cases); dielectric constant κ 3% low and 37% (76 cases); Tauc gap 13% low and 23% (31 cases, and 1 with no value). Over amorphous materials of all sorts, they were 1% high and 2% for 50 bond lengths, and 1% high and 13% for 53 coordination numbers. No formation energy or thermal conductivity was compared.", "properties": {"density": {"bar": "met", "least_change_taken_as_resolved": "12%"}, "Young's modulus": {"bar": "missed, with an error in a change of 21% (23% among films), against a bar of 11% and 64% for predicting no change", "least_change_taken_as_resolved": "26%"}, "refractive index": {"bar": "missed, with an error in a change of 4.1% among films, against a bar of 3.5% and 19% for predicting no change", "least_change_taken_as_resolved": "7%"}, "dielectric constant κ": {"bar": "missed, with an error in a change of 37% (45% among films), against a bar of 15% and 90% for predicting no change", "least_change_taken_as_resolved": "57%"}, "Tauc gap": {"bar": "missed, with an error in a change of 23%, against a bar of 9% and 39% for predicting no change", "least_change_taken_as_resolved": "26%"}, "mean bond length": {"bar": "missed, with an error in a change of 2.7% among films, against a bar of 2% and 22% for predicting no change", "least_change_taken_as_resolved": "4%"}, "mean coordination number": {"bar": "missed, with an error in a change of 13% (15% among films), against a bar of 10% and 69% for predicting no change", "least_change_taken_as_resolved": "17%"}}}, "atoms_in_the_cell": {"Al": 20, "Hf": 9, "O": 66, "Ti": 3, "Zr": 6}, "density_g_per_cm3": 5.361, "youngs_modulus_gpa": 149.688, "mean_coordination": 5.368, "mean_bond_length_angstrom": 1.965, "formation_energy_ev_per_atom": -3.415, "static_dielectric_constant": 14.495, "refractive_index": 1.937, "tauc_gap_ev": 4.285, "bulk_modulus_gpa": 103.53, "shear_modulus_gpa": 59.446, "electronic_dielectric_constant": 3.649, "hse06_gap_between_levels_at_gamma_ev": 3.92, "failures": [], "structure_from_the_learned_potential": {"cubic_cell_side_angstrom": 10.653, "positions_angstrom": {"Al": [[6.542, 7.461, 7.458], [8.683, 5.428, 6.506], [0.582, 4.047, 10.589], [1.872, 5.163, 3.132], [4.055, 9.243, 6.678], [10.486, 6.846, 2.265], [9.549, 8.468, 7.654], [3.088, 5.003, 10.132], [10.052, 4.128, 2.48], [7.297, 1.856, 6.966], [4.278, 0.748, 4.417], [6.262, 2.623, 0.452], [8.671, 7.892, 4.776], [6.124, 6.019, 4.687], [3.34, 6.431, 5.416], [3.817, 3.401, 5.037], [10.17, 3.605, 5.175], [6.994, 9.98, 3.489], [3.386, 2.171, 0.45], [2.563, 7.637, 1.052]], "Hf": [[2.479, 10.647, 9.369], [4.639, 4.926, 2.234], [1.154, 8.279, 5.021], [5.334, 4.618, 7.765], [10.346, 1.271, 8.46], [5.142, 10.098, 1.226], [5.251, 7.099, 10.534], [7.67, 7.078, 1.968], [0.023, 9.505, 0.831]], "O": [[2.64, 1.339, 4.105], [3.19, 6.861, 10.06], [8.996, 5.609, 2.494], [0.611, 0.454, 10.147], [3.078, 8.247, 5.59], [4.766, 2.86, 1.346], [9.492, 4.811, 10.332], [2.452, 2.93, 6.169], [10.298, 7.53, 9.023], [3.244, 4.1, 3.534], [0.524, 3.125, 8.924], [7.33, 7.134, 4.032], [3.151, 9.069, 8.219], [10.407, 2.967, 1.168], [0.003, 1.927, 5.681], [8.339, 5.357, 8.261], [0.689, 10.26, 4.91], [6.17, 4.561, 3.659], [4.243, 4.858, 6.02], [8.795, 2.602, 7.647], [0.65, 5.343, 1.714], [2.976, 6.057, 1.908], [6.213, 3.184, 6.85], [1.467, 0.643, 7.658], [0.523, 4.198, 3.874], [3.395, 0.413, 0.926], [5.519, 6.533, 8.564], [7.741, 0.83, 2.977], [5.145, 2.27, 4.545], [8.882, 10.23, 0.254], [7.357, 6.684, 10.588], [10.129, 7.65, 3.874], [4.581, 6.542, 4.176], [6.731, 0.611, 8.005], [10.287, 0.162, 2.375], [5.821, 6.515, 1.81], [5.809, 9.105, 10.115], [1.356, 5.407, 9.459], [0.587, 8.368, 6.91], [7.484, 3.017, 1.677], [2.324, 3.608, 0.394], [6.725, 5.965, 6.384], [4.742, 5.081, 0.154], [6.438, 0.852, 0.299], [7.866, 8.177, 8.447], [9.532, 7.682, 0.977], [8.466, 4.236, 5.176], [8.974, 7.252, 6.35], [9.339, 10.215, 8.018], [8.869, 1.934, 9.96], [9.337, 2.622, 3.451], [1.166, 8.113, 2.079], [3.708, 0.18, 6.004], [1.832, 6.398, 4.429], [7.864, 1.466, 5.363], [6.645, 3.526, 9.58], [1.682, 8.813, 10.389], [4.124, 8.407, 1.203], [6.974, 9.006, 2.045], [5.253, 10.377, 3.387], [8.302, 9.591, 4.65], [3.509, 1.62, 9.434], [2.333, 6.223, 7.101], [5.659, 8.645, 6.611], [10.493, 4.727, 6.575], [3.541, 4.251, 8.561]], "Ti": [[1.84, 1.105, 5.701], [8.925, 6.466, 9.721], [8.423, 3.59, 9.185]], "Zr": [[7.234, 2.863, 3.905], [8.951, 1.487, 1.326], [1.732, 7.453, 8.585], [7.42, 10.169, 9.399], [1.625, 4.277, 7.569], [9.583, 0.647, 4.341]]}}, "structure_relaxed_by_dft": {"cubic_cell_side_angstrom": 10.643, "positions_angstrom": {"Al": [[6.551, 7.448, 7.448], [8.674, 5.416, 6.497], [0.576, 4.06, 10.588], [1.87, 5.148, 3.114], [4.055, 9.23, 6.673], [10.471, 6.839, 2.269], [9.542, 8.461, 7.648], [3.087, 5.003, 10.135], [10.032, 4.12, 2.477], [7.287, 1.847, 6.96], [4.285, 0.751, 4.419], [6.253, 2.629, 0.461], [8.653, 7.883, 4.778], [6.108, 6.015, 4.681], [3.33, 6.418, 5.409], [3.807, 3.397, 5.036], [10.158, 3.599, 5.163], [6.989, 9.977, 3.489], [3.381, 2.168, 0.446], [2.56, 7.633, 1.051]], "Hf": [[2.494, 10.641, 9.361], [4.638, 4.922, 2.235], [1.154, 8.267, 5.0], [5.331, 4.62, 7.767], [10.337, 1.269, 8.449], [5.145, 10.086, 1.226], [5.242, 7.099, 10.526], [7.661, 7.078, 1.967], [0.033, 9.507, 0.835]], "O": [[2.651, 1.348, 4.113], [3.197, 6.856, 10.045], [8.989, 5.605, 2.495], [0.62, 0.446, 10.13], [3.077, 8.236, 5.583], [4.755, 2.848, 1.357], [9.479, 4.81, 10.308], [2.446, 2.932, 6.167], [10.287, 7.53, 9.021], [3.237, 4.089, 3.528], [0.515, 3.131, 8.922], [7.314, 7.129, 4.026], [3.155, 9.058, 8.212], [10.377, 2.969, 1.157], [0.0, 1.925, 5.678], [8.316, 5.345, 8.247], [0.7, 10.253, 4.903], [6.166, 4.56, 3.657], [4.236, 4.856, 6.017], [8.793, 2.588, 7.636], [0.642, 5.335, 1.699], [2.968, 6.039, 1.878], [6.221, 3.186, 6.857], [1.473, 0.648, 7.646], [0.524, 4.195, 3.864], [3.386, 0.404, 0.901], [5.525, 6.53, 8.556], [7.74, 0.83, 2.977], [5.143, 2.276, 4.553], [8.886, 10.211, 0.248], [7.349, 6.686, 10.582], [10.112, 7.638, 3.878], [4.56, 6.522, 4.153], [6.716, 0.6, 7.993], [10.283, 0.167, 2.369], [5.814, 6.51, 1.804], [5.813, 9.098, 10.117], [1.351, 5.413, 9.461], [0.577, 8.357, 6.892], [7.475, 3.014, 1.686], [2.319, 3.601, 0.39], [6.711, 5.954, 6.374], [4.745, 5.066, 0.152], [6.45, 0.857, 0.31], [7.868, 8.155, 8.457], [9.523, 7.685, 0.985], [8.455, 4.231, 5.17], [8.944, 7.246, 6.356], [9.331, 10.206, 8.002], [8.852, 1.914, 9.938], [9.337, 2.624, 3.46], [1.169, 8.108, 2.091], [3.712, 0.174, 5.997], [1.827, 6.389, 4.408], [7.856, 1.458, 5.361], [6.651, 3.529, 9.587], [1.685, 8.795, 10.386], [4.122, 8.401, 1.204], [6.967, 9.007, 2.04], [5.251, 10.375, 3.379], [8.301, 9.58, 4.638], [3.521, 1.629, 9.413], [2.322, 6.219, 7.088], [5.663, 8.635, 6.607], [10.479, 4.724, 6.568], [3.53, 4.264, 8.554]], "Ti": [[1.832, 1.101, 5.704], [8.9, 6.473, 9.702], [8.423, 3.586, 9.175]], "Zr": [[7.225, 2.861, 3.913], [8.934, 1.475, 1.32], [1.725, 7.445, 8.584], [7.421, 10.166, 9.396], [1.628, 4.272, 7.567], [9.58, 0.648, 4.332]]}}, "run_times": ["melt and quench on the learned potential PET-MAD-S 1.6, 6 runs (99 to 104 atoms): 4,890 to 5,339 s each on 4 vCPUs (AMD EPYC).", "r²SCAN+rVV10 relaxation in VASP, 6 runs (99 to 104 atoms): 303 to 604 s each on 16 vCPUs (AMD EPYC, Intel Xeon).", "r²SCAN response to a field in VASP, 4 runs (99 to 104 atoms): 1,067 to 2,091 s each on 16 vCPUs (AMD EPYC, Intel Xeon).", "r²SCAN+rVV10 force constants in VASP, 4 runs (99 to 104 atoms): 626 to 779 s each on 16 vCPUs (AMD EPYC, Intel Xeon).", "r²SCAN+rVV10 elastic constants in VASP, 6 runs (99 to 104 atoms): 757 to 1,474 s each on 16 vCPUs (AMD EPYC, Intel Xeon).", "HSE06 levels in VASP, 4 runs (99 to 104 atoms): 141 to 183 s each on 16 vCPUs (AMD EPYC, Intel Xeon).", "r²SCAN optical spectrum in VASP, 4 runs (99 to 104 atoms): 536 to 1,330 s each on 16 vCPUs (AMD EPYC, Intel Xeon)."]}